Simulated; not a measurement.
{"formula": "K4NpPu3O8", "space_group": "R-3m", "property": "electric field gradients and quadrupole couplings", "method": {"name": "r²SCAN+U (U = 1 eV on Np and 1 eV on Pu)", "program": "dft", "known_error": "In our tests on 74 crystals, none a known magnet or with a U, 83 quadrupole couplings lay typically 10% from the measured ones, but small ones can be far off, and in four salts with nearly degenerate d orbitals Fe's Mössbauer splittings were mostly 1.6 to 3 times too large."}, "notes": ["The gradients are for atoms at rest. Vzz is the tensor's principal value of largest size. A coupling is the size of eQVzz/h, for the isotope's tabulated quadrupole moment Q (Stone, IAEA, INDC(NDS)-0833, 2021). A site's number counts its element's sites in the structure's order.", "Spin–orbit coupling is left out, which can move the gradients at and beside Np and Pu. In our tests it moved some heavy elements' by next to nothing, and Bi's in Bi₂Se₃ by over half.", "The remaining notes are on the crystal's structure and ground state.", "The ground state's moments on neptunium and plutonium are the spins alone, without the orbital moments that spin–orbit coupling brings. The real moments on neptunium and plutonium, and their order, may be quite different, or they may vanish.", "With spin–orbit coupling a gap in r²SCAN+U is usually too narrow, so it needn't be nearer the real one than the gap without.", "r²SCAN+U can choose the wrong magnetic order, or give one to a crystal that really has none."], "caution": "The crystal's structure or ground state is in some doubt; see the notes after the results.", "values": {"sites": {"K1": {"Vzz_1e21_V_per_m2": -2.75, "asymmetry": 0.05, "Vzz_axis": "along c", "isotope": "39K", "quadrupole_coupling_size_MHz": 4.01, "highest_NQR_line_MHz": 2.0}, "K2": {"Vzz_1e21_V_per_m2": -2.69, "asymmetry": 0.03, "Vzz_axis": "along c", "isotope": "39K", "quadrupole_coupling_size_MHz": 3.92, "highest_NQR_line_MHz": 1.96}, "Np": {"Vzz_1e21_V_per_m2": null}, "Pu": {"Vzz_1e21_V_per_m2": null}, "O1": {"Vzz_1e21_V_per_m2": 0.48, "asymmetry": 0.02, "isotope": "17O", "quadrupole_coupling_size_MHz": 0.299, "highest_NQR_line_MHz": 0.09}, "O2": {"Vzz_1e21_V_per_m2": 0.86, "asymmetry": 0.01, "isotope": "17O", "quadrupole_coupling_size_MHz": 0.53, "highest_NQR_line_MHz": 0.159}}}, "structure": {"cell": {"a": 7.223, "c": 18.633}, "sites": [["K", "3a", 0, 0, 0], ["K", "9e", 0.5, 0, 0], ["Np", "3b", 0, 0, 0.5], ["Pu", "9d", 0.5, 0, 0.5], ["O", "6c", 0, 0, 0.2299], ["O", "18h", 0.1668, 0.8332, 0.564]], "relaxed_in": "r²SCAN+U (U = 1 eV on Np and 1 eV on Pu)", "starting_structure": "a calculated one from the Alexandria database"}, "ground_state": {"method": "r²SCAN+U", "program": "dft", "energy_above_hull_meV_per_atom": 13, "magnetic_order": "ferrimagnetic", "kind_of_order_is_decided_in_this_method": false}, "notes_on_the_results": {"notes": ["In 10²¹ V/m², Vzz comes out as +47.3 (asymmetry 0.02) at Np and +40.9 (asymmetry 0.09) at Pu. That isn't given as a value, since the f shell may be partly filled, and this calculation can't be relied on for which of its orbitals are filled.", "The gradients are those of the magnetic state, whose order, uneven filling of the orbitals or slight distortion can give a site a gradient or an asymmetry that the structure's symmetry forbids. Where it makes a site's atoms differ, the largest is given. Vzz runs from +36.1 to +40.9 at Pu and from +0.73 to +0.86 at O2. An NQR line leaves out the hyperfine field of that order, which would split it.", "The remaining notes are on the crystal's structure and ground state.", "The magnetic order is undecided, since the lowest states are too close to rank with confidence.", "The gap depends on the order: in r²SCAN+U and on the same k-points, another state, with opposed spins and no net moment, has a gap that is 0.13 eV wider.", "An order of the f orbitals strains the crystal by up to 0.3%, which is averaged out in the structure that is given.", "The electrons with a U may settle in several states, and this is the lowest that a search found in this cell."]}, "run_times": {"this_property": ["r²SCAN+U single point with electric field gradients (16 atoms, 150 k-points, spin-polarised): 2.1 min on 16 vCPUs (Intel Xeon)."]}}